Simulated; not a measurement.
{"formula": "Gd", "space_group": "P6_3/mmc", "property": "surface energy and work function", "of": {"face": "(0 0 0 1)", "termination": "Gd, with Gd at 2.95 Å beneath it as cut"}, "method": {"name": "r²SCAN on a slab", "program": "dft", "known_error": "In our r²SCAN tests on four faces of Fe and Ni, work functions were 0.25 to 1.0 eV too low, and Fe's mean surface energy matched measurement; other magnets' are untested."}, "notes": ["The slab was started in the crystal's magnetic order, and no other was tried at the face.", "The surface stress is rough: in our test on one face of a metal, it went from 0.8 to 1.9 N/m with the mesh and the thickness.", "The moments are sizes, for each element's outermost atoms, however deep those lie. Each is within a sphere whose radius is about 0.4 of its atom's shortest bond, so a change in that bond at the face changes the value by that alone.", "The cut breaks 26.2 Gd–Gd (3.63 Å) bonds per nm², for the two new faces together.", "The slab is bare and stoichiometric. A learned potential (PET-OMat, with Tb for Gd) chose its cut and starting positions, from which r²SCAN relaxed it. A reconstruction may have been missed, and no other thickness was tried.", "The remaining notes are on the crystal's structure and ground state.", "r²SCAN can choose the wrong magnetic order in a metal."], "values": {"surface_energy_J_per_m2": 0.91, "work_function_eV": 3.65, "tensile_surface_stress_averaged_over_directions_N_per_m": 0.2, "outer_atoms_move_out_from_slab_middle_A": {"Gd": -0.06}, "moment_within_spheres_of_topmost_atoms_μB": {"Gd": 7.83}, "their_moment_within_spheres_in_the_crystal_μB": {"Gd": 7.59}}, "measured": ["The measured work function is 3.1 ± 0.15 eV, at room temperature, by photoelectric yield, on a polycrystalline film (Eastman, Physical Review B, 1970).", "A measured value depends on the face, and on how clean and flat the surface was.", "Measured: work function 3.3 eV ((0001) face, 295 K, angle-resolved photoemission with synchrotron radiation).", "Measured: work function 3.3 eV ((0001) face)."], "structure": {"cell": {"a": 3.639, "c": 5.908}, "sites": [["Gd", "2c", "1/3", "2/3", 0.25]], "relaxed_in": "r²SCAN", "starting_structure": "a measured one from the Crystallography Open Database", "slab": {"atoms": 6, "thickness_A": 17.7, "surface_cell": {"a": 3.64, "b": 3.64, "gamma": 120.0}}}, "ground_state": {"method": "r²SCAN", "program": "dft", "energy_above_hull_meV_per_atom": 0, "magnetic_order": "ferromagnetic"}, "run_times": {"this_property": ["The learned potential PET-OMat, first guess at the structure, which DFT may not use (2 atoms): 11 s on 4 vCPUs (Intel Xeon).", "The learned potential PET-OMat, screening and relaxations of candidate slabs, 3 runs (at most 96 atoms): from 17 s (1 face) to 65 s (12 faces) on 16 vCPUs (AMD EPYC), summing to 1.8 min.", "r²SCAN relaxation in a fixed cell, 3 runs (spin-polarised, cell with vacuum): from 15 s (6 atoms, 100 k-points, 3 steps) to 60 s (12 atoms, 60 k-points, 4 steps) on 16 vCPUs, summing to 1.9 min.", "r²SCAN single point, 2 runs (spin-polarised, cell with vacuum): 47 s (10 atoms, 150 k-points) and 86 s (12 atoms, 120 k-points) on 16 vCPUs (AMD EPYC).", "r²SCAN single point, 4 runs (spin-polarised): from 11 s (2 atoms, 2,475 k-points) to 75 s (2 atoms, 2,880 k-points) on 4 vCPUs (AMD EPYC), summing to 2.8 min.", "Together these used 1.8 vCPU-hours.", "These runs were for 3 cuts of its faces together."]}}